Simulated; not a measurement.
{"formula": "CO2", "space_group": "P4_2/mnm", "property": "surface energy and band edges", "of": {"face": "(0 0 1)", "termination": "CO2, with CO2 at 2.30 Å beneath it as cut"}, "method": {"name": "r²SCAN+rVV10 on a slab, with HSE06 for the band edges that are marked so", "program": "dft", "known_error": "In our tests on ten faces, ionisation energies were on average 0.4 eV off in HSE06 and 0.8 in r²SCAN, and up to 1.1 and 1.7 too low (MgO), and seven faces' affinities 0.3 and 0.4 eV off on average, and up to 0.9 and 1.2; the surface energy is untested."}, "notes": ["Layers, chains or molecules can stay where the learned potential left them, with forces under the limit, so the outer atoms' moves are unsure.", "The cut breaks no bond between nearest neighbours.", "The slab is bare and stoichiometric. A learned potential (PET-OMat) chose its cut and starting positions, from which r²SCAN+rVV10 relaxed it, with its middle held. A reconstruction may have been missed.", "The remaining notes are on the crystal's structure and ground state.", "In a crystal of molecules, the gap in r²SCAN+rVV10 was typically 35 to 45% narrower than by G₀W₀ in our tests."], "caution": "Some of these results are doubtful; see the notes after them.", "values": {"surface_energy_J_per_m2": 0.13, "ionisation_energy_eV": 8.61, "electron_affinity_eV": 1.41, "ionisation_energy_hse06_eV": 9.42, "electron_affinity_hse06_eV": 0.99, "gap_at_face_eV": 7.19, "tensile_surface_stress_averaged_over_directions_N_per_m": 0.0, "outer_atoms_move_out_from_slab_middle_A": {"C": 0.02, "O": 0.03}}, "structure": {"cell": {"a": 4.193, "c": 4.605}, "sites": [["C", "2a", 0, 0, 0], ["O", "4f", 0.1957, 0.1957, 0]], "relaxed_in": "r²SCAN+rVV10", "starting_structure": "a calculated one from the Open Quantum Materials Database", "slab": {"atoms": 36, "thickness_A": 27.6, "surface_cell": {"a": 4.19, "b": 4.19, "gamma": 90.0}}}, "ground_state": {"method": "r²SCAN+rVV10", "program": "dft", "energy_above_hull_meV_per_atom": 9, "magnetic_order": "none"}, "notes_on_the_results": {"notes": ["The gap is wider than any in our tests, so the band edges may be off by more than in those.", "Another cut of this face gives 0.14 J/m².", "The remaining notes are on the crystal's structure and ground state.", "The crystal's relaxation began in space group Pnnm with 6 atoms in the primitive cell, and ended within 0.03 Å of the higher symmetry of space group P4_2/mnm.", "The crystal lies 9 meV per atom above another structure of this formula, a measured one (COD 9007643) in space group Pa-3."]}, "run_times": {"this_property": ["The learned potential PET-OMat, first guess at the structure, which DFT may not use (6 atoms): 9 s on 4 vCPUs (Intel Xeon).", "The learned potential PET-OMat, screening and relaxations of candidate slabs, 3 runs (at most 128 atoms): from 60 s (1 face) to 5.0 min (12 faces) on 16 vCPUs (Intel Xeon), summing to 7.2 min.", "r²SCAN+rVV10 relaxation in a fixed cell, 8 runs (cell with vacuum): from 31 s (42 atoms, 12 k-points, 3 steps) to 1.8 min (48 atoms, 8 k-points, 5 steps) on 16 vCPUs, summing to 7.4 min.", "r²SCAN+rVV10 single point, 7 runs (cell with vacuum): from 17 s (30 atoms, 20 k-points) to 62 s (72 atoms, 15 k-points) on 16 vCPUs (AMD EPYC), summing to 3.6 min.", "r²SCAN+rVV10 single point, 9 runs: from 4 s (6 atoms, 150 k-points) to 39 s (30 atoms, 6 k-points, cell with vacuum) on 4 vCPUs, summing to 2.5 min.", "r²SCAN+rVV10 single point with band energies, 4 runs (cell with vacuum): from 35 s (42 atoms, 20 k-points, bands at 26 k-points) to 2.3 min (72 atoms, 15 k-points, bands at 35 k-points) on 16 vCPUs, summing to 5.1 min.", "r²SCAN+rVV10 single point with band energies, 2 runs (6 atoms, bands at 1 k-point): 4 s (64 k-points) and 4 s (5×5×5 k-mesh) on 4 vCPUs (Intel Xeon).", "HSE06 single point, 5 runs: from 7 s (6 atoms, 64 k-points) to 2.6 min (48 atoms, 6 k-points, cell with vacuum) on 16 vCPUs, summing to 5.5 min.", "Together these used 7.9 vCPU-hours.", "These runs were for 4 cuts of its faces together."]}}